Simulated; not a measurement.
{"material": "amorphous Tb₀.₈Sr₀.₂O₁.₄ on 4H-SiC", "family": "amorphous insulators on GaN and silicon carbide", "design": {"channel": "4H-SiC", "host": "Tb", "guest": "Sr", "share": 0.2, "nitrogen": 0}, "what": "one periodic stack of amorphous Tb₀.₈Sr₀.₂O₁.₄ and 4H-SiC(0001), with two interfaces", "formula": "Sr8Tb32C120H24O68Si120", "method": "Quenched from the melt with the learned potential PET-MAD, and partly relaxed in r²SCAN (our DFT code) with the channel's inner planes held. The barriers use this stack's line-up, HSE06 edges for the channel, and dielectric-dependent PBE0 edges for the vibrating glass. The channel is two mirrored halves, whose backs are capped with hydrogen and face each other across a gap.", "check_against_measurements": {"summary": "Barriers for holes were compared with 18 photoemission values from three groups, mostly of simple oxides on GaN. A change of insulator within one group's values was 0.63 eV off, against 1.03 eV for predicting no change, but among the metal oxides alone it was hardly better than predicting no change. Barriers for electrons failed the same check (1.6 eV off, no better than no change), and oxynitrides, the interface's own dipole and the other properties are unchecked.", "properties": {"barrier for holes": {"bar": "missed, with an error in a change of 0.63 eV, where 0.5 was allowed and predicting no change gives 1.03", "least_change_taken_as_resolved": "0.65 eV"}}, "failed": {"barrier for electrons": "an error in a change of 1.63 eV, against a bar of 0.50 and 1.60 for predicting no change"}}, "known_limit": "Against 12 measured cases on GaN and SiC, ten of this method's conduction edges were within about 0.8 eV, as often high as low. MgO's was about 3 eV too low, and that of an oxide of Al and Ti 1.5 eV too high. So a change in the barrier for electrons between insulators was no better than predicting none. Where our DFT code holds a lanthanide's 4f shell in the core, it uses pslibrary's PAW files with an added f projector. That projector was set by agreement with VASP, so a repeat in VASP isn't wholly independent.", "caveats": ["The learned potential treated Tb as Y. DFT has Tb with its 4f shell in the core, so the edges leave out any 4f levels.", "By our own rule, a cell is partly crystallised if its cations' strongest Bragg peak is over half a perfect crystal's. Glassy ones have 0.15 to 0.4 of it, and some lie between.", "The hybrid's gaps of these glasses can miss those of real films by about 2 eV either way. Silica's is 9.9 eV against a measured 8.9 (Afanas'ev and Stesmans, 2000), and MgO's barriers on GaN are 2.3 eV for holes and 0.1 for electrons, against a measured 1.2 and 2.8 (Supardan and colleagues, 2019)."], "quench_ps": 13.8, "partly_crystallised": false, "strongest_bragg_peak_of_the_cations": 0.322, "barriers_ev": {"electrons": -0.863, "holes": 2.902}, "r2scan_gap_at_one_k_point_ev": 1.398, "largest_force_left_ev_angstrom": 0.077, "structure_from_learned_potential": {"lattice_angstrom": [[9.228, 5.328, 0.0], [-9.228, 5.328, 0.0], [0.0, 0.0, 48.369]], "sites_fractional": [["Si", 0.9995, 0.5032, 0.5683], ["Si", 0.1686, 0.8354, 0.5661], ["Si", 0.0056, 0.0012, 0.5665], ["Si", 0.1678, 0.3336, 0.5685], ["Si", 0.3294, 0.668, 0.5683], ["Si", 0.3324, 0.1662, 0.5664], ["Si", 0.5031, 0.511, 0.5671], ["Si", 0.6701, 0.8391, 0.5677], ["Si", 0.5027, 0.0071, 0.5661], ["Si", 0.6666, 0.3388, 0.5676], ["Si", 0.8337, 0.6704, 0.5679], ["Si", 0.8311, 0.169, 0.5651], ["C", 0.1656, 0.6674, 0.5539], ["C", 0.3341, 0.0019, 0.5531], ["C", 0.1684, 0.1696, 0.5536], ["C", 0.3323, 0.5026, 0.5545], ["C", 0.5004, 0.8356, 0.555], ["C", 0.4993, 0.3386, 0.5547], ["C", 0.6693, 0.673, 0.554], ["C", 0.8362, 0.0025, 0.5539], ["C", 0.6669, 0.1724, 0.5527], ["C", 0.834, 0.5033, 0.5544], ["C", 0.0013, 0.834, 0.5535], ["C", 0.0021, 0.3368, 0.5548], ["Si", 0.1662, 0.6663, 0.5149], ["Si", 0.3333, 0.0002, 0.5144], ["Si", 0.1669, 0.1675, 0.5147], ["Si", 0.3328, 0.5003, 0.5152], ["Si", 0.4999, 0.8333, 0.5152], ["Si", 0.4999, 0.3345, 0.5151], ["Si", 0.6672, 0.6679, 0.5149], ["Si", 0.8336, 0.9999, 0.5147], ["Si", 0.6666, 0.168, 0.5143], ["Si", 0.8336, 0.5006, 0.5152], ["Si", 0.0, 0.8331, 0.5146], ["Si", 0.0008, 0.3344, 0.5151], ["C", 0.1667, 0.5, 0.5016], ["C", 0.3333, 0.8333, 0.5016], ["C", 0.1667, 1.0, 0.5016], ["C", 0.3333, 0.3333, 0.5016], ["C", 0.5, 0.6667, 0.5016], ["C", 0.5, 0.1667, 0.5016], ["C", 0.6667, 0.5, 0.5016], ["C", 0.8333, 0.8333, 0.5016], ["C", 0.6667, 1.0, 0.5016], ["C", 0.8333, 0.3333, 0.5016], ["C", 0.0, 0.6667, 0.5016], ["C", 0.0, 0.1667, 0.5016], ["Si", 0.1667, 0.5, 0.4625], ["Si", 0.3333, 0.8333, 0.4625], ["Si", 0.1667, 1.0, 0.4625], ["Si", 0.3333, 0.3333, 0.4625], ["Si", 0.5, 0.6667, 0.4625], ["Si", 0.5, 0.1667, 0.4625], ["Si", 0.6667, 0.5, 0.4625], ["Si", 0.8333, 0.8333, 0.4625], ["Si", 0.6667, 1.0, 0.4625], ["Si", 0.8333, 0.3333, 0.4625], ["Si", 0.0, 0.6667, 0.4625], ["Si", 0.0, 0.1667, 0.4625], ["C", 0.1667, 0.6667, 0.4494], ["C", 0.3333, 0.0, 0.4494], ["C", 0.1667, 0.1667, 0.4494], ["C", 0.3333, 0.5, 0.4494], ["C", 0.5, 0.8333, 0.4494], ["C", 0.5, 0.3333, 0.4494], ["C", 0.6667, 0.6667, 0.4494], ["C", 0.8333, 0.0, 0.4494], ["C", 0.6667, 0.1667, 0.4494], ["C", 0.8333, 0.5, 0.4494], ["C", 0.0, 0.8333, 0.4494], ["C", 0.0, 0.3333, 0.4494], ["Si", 0.1667, 0.6667, 0.4104], ["Si", 0.3333, 0.0, 0.4104], ["Si", 0.1667, 0.1667, 0.4104], ["Si", 0.3333, 0.5, 0.4104], ["Si", 0.5, 0.8333, 0.4104], ["Si", 0.5, 0.3333, 0.4104], ["Si", 0.6667, 0.6667, 0.4104], ["Si", 0.8333, 0.0, 0.4104], ["Si", 0.6667, 0.1667, 0.4104], ["Si", 0.8333, 0.5, 0.4104], ["Si", 0.0, 0.8333, 0.4104], ["Si", 0.0, 0.3333, 0.4104], ["C", 1.0, 0.5, 0.3975], ["C", 0.1667, 0.8333, 0.3975], ["C", 0.0, 0.0, 0.3975], ["C", 0.1667, 0.3333, 0.3975], ["C", 0.3333, 0.6667, 0.3975], ["C", 0.3333, 0.1667, 0.3975], ["C", 0.5, 0.5, 0.3975], ["C", 0.6667, 0.8333, 0.3975], ["C", 0.5, 1.0, 0.3975], ["C", 0.6667, 0.3333, 0.3975], ["C", 0.8333, 0.6667, 0.3975], ["C", 0.8333, 0.1667, 0.3975], ["Si", 1.0, 0.5, 0.3583], ["Si", 0.1667, 0.8333, 0.3583], ["Si", 0.0, 0.0, 0.3583], ["Si", 0.1667, 0.3333, 0.3583], ["Si", 0.3333, 0.6667, 0.3583], ["Si", 0.3333, 0.1667, 0.3583], ["Si", 0.5, 0.5, 0.3583], ["Si", 0.6667, 0.8333, 0.3583], ["Si", 0.5, 1.0, 0.3583], ["Si", 0.6667, 0.3333, 0.3583], ["Si", 0.8333, 0.6667, 0.3583], ["Si", 0.8333, 0.1667, 0.3583], ["C", 0.1667, 0.6667, 0.3453], ["C", 0.3333, 0.0, 0.3453], ["C", 0.1667, 0.1667, 0.3453], ["C", 0.3333, 0.5, 0.3453], ["C", 0.5, 0.8333, 0.3453], ["C", 0.5, 0.3333, 0.3453], ["C", 0.6667, 0.6667, 0.3453], ["C", 0.8333, 0.0, 0.3453], ["C", 0.6667, 0.1667, 0.3453], ["C", 0.8333, 0.5, 0.3453], ["C", 0.0, 0.8333, 0.3453], ["C", 0.0, 0.3333, 0.3453], ["H", 0.1667, 0.6667, 0.3232], ["H", 0.3333, 0.0, 0.3232], ["H", 0.1667, 0.1667, 0.3232], ["H", 0.3333, 0.5, 0.3232], ["H", 0.5, 0.8333, 0.3232], ["H", 0.5, 0.3333, 0.3232], ["H", 0.6667, 0.6667, 0.3232], ["H", 0.8333, 0.0, 0.3232], ["H", 0.6667, 0.1667, 0.3232], ["H", 0.8333, 0.5, 0.3232], ["H", 0.0, 0.8333, 0.3232], ["H", 0.0, 0.3333, 0.3232], ["Si", 0.0036, 0.4996, 0.9994], ["Si", 0.1664, 0.8306, 0.0003], ["Si", 0.997, 0.0071, 0.0009], ["Si", 0.1722, 0.3377, 0.001], ["Si", 0.3359, 0.6674, 0.9992], ["Si", 0.33, 0.164, 0.0003], ["Si", 0.4985, 0.4978, 0.9989], ["Si", 0.6639, 0.8403, 0.0011], ["Si", 0.4952, 0.9991, 0.9989], ["Si", 0.6689, 0.3365, 0.9985], ["Si", 0.8363, 0.6697, 0.9994], ["Si", 0.8288, 0.1671, 0.9991], ["C", 0.1675, 0.6657, 0.013], ["C", 0.3306, 0.9985, 0.0131], ["C", 0.1668, 0.1683, 0.0138], ["C", 0.3371, 0.503, 0.0133], ["C", 0.4972, 0.8353, 0.0136], ["C", 0.4998, 0.3324, 0.0122], ["C", 0.6671, 0.669, 0.0116], ["C", 0.8312, 0.0037, 0.0138], ["C", 0.6639, 0.1678, 0.0121], ["C", 0.8358, 0.5026, 0.0123], ["C", 0.0005, 0.8374, 0.0122], ["C", 0.9993, 0.3317, 0.0125], ["Si", 0.167, 0.6664, 0.0519], ["Si", 0.3331, 0.9996, 0.052], ["Si", 0.1668, 0.1669, 0.0524], ["Si", 0.3344, 0.5008, 0.052], ["Si", 0.4991, 0.8336, 0.0521], ["Si", 0.5001, 0.3331, 0.0516], ["Si", 0.6665, 0.6668, 0.0515], ["Si", 0.833, 0.0011, 0.0524], ["Si", 0.6661, 0.1669, 0.0514], ["Si", 0.8337, 0.5003, 0.0516], ["Si", 0.0001, 0.834, 0.0518], ["Si", 0.9995, 0.3329, 0.0517], ["C", 0.1667, 0.5, 0.065], ["C", 0.3333, 0.8333, 0.065], ["C", 0.1667, 1.0, 0.065], ["C", 0.3333, 0.3333, 0.065], ["C", 0.5, 0.6667, 0.065], ["C", 0.5, 0.1667, 0.065], ["C", 0.6667, 0.5, 0.065], ["C", 0.8333, 0.8333, 0.065], ["C", 0.6667, 1.0, 0.065], ["C", 0.8333, 0.3333, 0.065], ["C", 0.0, 0.6667, 0.065], ["C", 0.0, 0.1667, 0.065], ["Si", 0.1667, 0.5, 0.1041], ["Si", 0.3333, 0.8333, 0.1041], ["Si", 0.1667, 1.0, 0.1041], ["Si", 0.3333, 0.3333, 0.1041], ["Si", 0.5, 0.6667, 0.1041], ["Si", 0.5, 0.1667, 0.1041], ["Si", 0.6667, 0.5, 0.1041], ["Si", 0.8333, 0.8333, 0.1041], ["Si", 0.6667, 1.0, 0.1041], ["Si", 0.8333, 0.3333, 0.1041], ["Si", 0.0, 0.6667, 0.1041], ["Si", 0.0, 0.1667, 0.1041], ["C", 0.1667, 0.6667, 0.1172], ["C", 0.3333, 0.0, 0.1172], ["C", 0.1667, 0.1667, 0.1172], ["C", 0.3333, 0.5, 0.1172], ["C", 0.5, 0.8333, 0.1172], ["C", 0.5, 0.3333, 0.1172], ["C", 0.6667, 0.6667, 0.1172], ["C", 0.8333, 0.0, 0.1172], ["C", 0.6667, 0.1667, 0.1172], ["C", 0.8333, 0.5, 0.1172], ["C", 0.0, 0.8333, 0.1172], ["C", 0.0, 0.3333, 0.1172], ["Si", 0.1667, 0.6667, 0.1562], ["Si", 0.3333, 0.0, 0.1562], ["Si", 0.1667, 0.1667, 0.1562], ["Si", 0.3333, 0.5, 0.1562], ["Si", 0.5, 0.8333, 0.1562], ["Si", 0.5, 0.3333, 0.1562], ["Si", 0.6667, 0.6667, 0.1562], ["Si", 0.8333, 0.0, 0.1562], ["Si", 0.6667, 0.1667, 0.1562], ["Si", 0.8333, 0.5, 0.1562], ["Si", 0.0, 0.8333, 0.1562], ["Si", 0.0, 0.3333, 0.1562], ["C", 1.0, 0.5, 0.1691], ["C", 0.1667, 0.8333, 0.1691], ["C", 0.0, 0.0, 0.1691], ["C", 0.1667, 0.3333, 0.1691], ["C", 0.3333, 0.6667, 0.1691], ["C", 0.3333, 0.1667, 0.1691], ["C", 0.5, 0.5, 0.1691], ["C", 0.6667, 0.8333, 0.1691], ["C", 0.5, 1.0, 0.1691], ["C", 0.6667, 0.3333, 0.1691], ["C", 0.8333, 0.6667, 0.1691], ["C", 0.8333, 0.1667, 0.1691], ["Si", 1.0, 0.5, 0.2082], ["Si", 0.1667, 0.8333, 0.2082], ["Si", 0.0, 0.0, 0.2082], ["Si", 0.1667, 0.3333, 0.2082], ["Si", 0.3333, 0.6667, 0.2082], ["Si", 0.3333, 0.1667, 0.2082], ["Si", 0.5, 0.5, 0.2082], ["Si", 0.6667, 0.8333, 0.2082], ["Si", 0.5, 1.0, 0.2082], ["Si", 0.6667, 0.3333, 0.2082], ["Si", 0.8333, 0.6667, 0.2082], ["Si", 0.8333, 0.1667, 0.2082], ["C", 0.1667, 0.6667, 0.2213], ["C", 0.3333, 0.0, 0.2213], ["C", 0.1667, 0.1667, 0.2213], ["C", 0.3333, 0.5, 0.2213], ["C", 0.5, 0.8333, 0.2213], ["C", 0.5, 0.3333, 0.2213], ["C", 0.6667, 0.6667, 0.2213], ["C", 0.8333, 0.0, 0.2213], ["C", 0.6667, 0.1667, 0.2213], ["C", 0.8333, 0.5, 0.2213], ["C", 0.0, 0.8333, 0.2213], ["C", 0.0, 0.3333, 0.2213], ["H", 0.1667, 0.6667, 0.2434], ["H", 0.3333, 0.0, 0.2434], ["H", 0.1667, 0.1667, 0.2434], ["H", 0.3333, 0.5, 0.2434], ["H", 0.5, 0.8333, 0.2434], ["H", 0.5, 0.3333, 0.2434], ["H", 0.6667, 0.6667, 0.2434], ["H", 0.8333, 0.0, 0.2434], ["H", 0.6667, 0.1667, 0.2434], ["H", 0.8333, 0.5, 0.2434], ["H", 0.0, 0.8333, 0.2434], ["H", 0.0, 0.3333, 0.2434], ["O", 0.3162, 0.1507, 0.9665], ["O", 0.228, 0.9406, 0.9053], ["Tb", 0.0469, 0.9941, 0.7559], ["Sr", 0.4487, 0.7344, 0.7547], ["Tb", 0.8726, 0.026, 0.6243], ["Tb", 0.0035, 0.6976, 0.628], ["O", 0.3482, 0.9936, 0.7099], ["O", 0.5543, 0.7267, 0.6755], ["Tb", 0.7547, 0.7441, 0.8801], ["Sr", 0.7932, 0.5915, 0.7465], ["Tb", 0.4922, 0.7182, 0.6303], ["O", 0.0947, 0.379, 0.6922], ["O", 0.8413, 0.6738, 0.9646], ["O", 0.6866, 0.1728, 0.6989], ["O", 0.5083, 0.5327, 0.6012], ["O", 0.5913, 0.1286, 0.8391], ["O", 0.5039, 0.4943, 0.965], ["O", 0.3191, 0.6645, 0.6022], ["O", 0.6159, 0.179, 0.9067], ["Tb", 0.5138, 0.9235, 0.6925], ["Tb", 0.924, 0.8957, 0.8203], ["O", 0.6747, 0.9041, 0.7237], ["O", 0.5763, 0.3151, 0.746], ["Sr", 0.1776, 0.0787, 0.6895], ["Sr", 0.0726, 0.315, 0.8107], ["Tb", 0.3892, 0.3454, 0.6251], ["O", 0.0039, 0.5119, 0.6026], ["O", 0.3404, 0.6687, 0.9659], ["O", 0.0115, 0.5275, 0.8197], ["O", 0.821, 0.1612, 0.9647], ["O", 0.9895, 0.1448, 0.7311], ["O", 0.7116, 0.5597, 0.6999], ["Tb", 0.1516, 0.0558, 0.8762], ["Tb", 0.2495, 0.7349, 0.934], ["Tb", 0.6283, 0.9993, 0.9338], ["O", 0.1729, 0.3289, 0.6028], ["O", 0.3241, 0.4838, 0.6491], ["O", 0.3203, 0.7155, 0.706], ["Tb", 0.0646, 0.4102, 0.7365], ["Sr", 0.4884, 0.2951, 0.9333], ["O", 0.4858, 0.9945, 0.9654], ["O", 0.6623, 0.8566, 0.9677], ["O", 0.1613, 0.8227, 0.9661], ["O", 0.3764, 0.3311, 0.707], ["O", 0.1111, 0.115, 0.834], ["Tb", 0.3361, 0.9926, 0.63], ["Tb", 0.8635, 0.5121, 0.9375], ["O", 0.1072, 0.1341, 0.9134], ["O", 0.9751, 0.7963, 0.7855], ["Tb", 0.0198, 0.2241, 0.9423], ["O", 0.7265, 0.8607, 0.9122], ["O", 0.3832, 0.2008, 0.8681], ["O", 0.8907, 0.232, 0.647], ["Tb", 0.1325, 0.7405, 0.6979], ["Tb", 0.436, 0.0135, 0.8792], ["O", 0.0551, 0.5914, 0.6614], ["Tb", 0.6748, 0.1914, 0.6283], ["O", 0.2881, 0.8975, 0.8426], ["O", 0.0096, 0.4976, 0.9657], ["O", 0.1507, 0.8842, 0.6594], ["Tb", 0.1423, 0.987, 0.9427], ["Tb", 0.7618, 0.7909, 0.696], ["Tb", 0.7885, 0.0777, 0.7572], ["O", 0.5801, 0.5928, 0.767], ["Tb", 0.6628, 0.6892, 0.9445], ["O", 0.9189, 0.3035, 0.7718], ["O", 0.1761, 0.8376, 0.6002], ["O", 0.0478, 0.5899, 0.9094], ["Tb", 0.535, 0.5873, 0.8104], ["Tb", 0.4236, 0.0699, 0.7513], ["O", 0.7065, 0.7574, 0.8374], ["O", 0.6776, 0.8486, 0.6025], ["O", 0.3078, 0.8661, 0.776], ["O", 0.44, 0.8543, 0.9077], ["Tb", 0.5767, 0.3217, 0.6971], ["O", 0.5757, 0.3998, 0.8223], ["O", 0.9935, 0.0256, 0.967], ["O", 0.9695, 0.8368, 0.864], ["O", 0.5969, 0.0663, 0.7767], ["O", 0.3267, 0.1553, 0.6004], ["O", 0.4715, 0.2246, 0.6536], ["O", 0.2858, 0.4883, 0.7425], ["Tb", 0.4584, 0.9265, 0.813], ["O", 0.8925, 0.9827, 0.6695], ["O", 0.0367, 0.6009, 0.7423], ["O", 0.681, 0.3495, 0.9647], ["Sr", 0.7259, 0.3107, 0.7992], ["O", 0.6624, 0.3395, 0.6013], ["Tb", 0.3476, 0.2148, 0.8208], ["Tb", 0.8894, 0.1711, 0.6893], ["Sr", 0.6485, 0.3469, 0.8667], ["O", 0.7011, 0.5532, 0.9081], ["O", 0.9025, 0.0185, 0.7862], ["Tb", 0.0985, 0.686, 0.7853], ["O", 0.0153, 0.0001, 0.6001], ["O", 0.8161, 0.1607, 0.5986], ["O", 0.2764, 0.1366, 0.7705], ["O", 0.507, 0.0246, 0.5995], ["O", 0.8358, 0.6753, 0.6013], ["O", 0.3205, 0.3834, 0.802], ["O", 0.4405, 0.7232, 0.8051], ["Sr", 0.0894, 0.6857, 0.8624], ["Tb", 0.3998, 0.3745, 0.7544], ["O", 0.5095, 0.9458, 0.6488], ["Tb", 0.0972, 0.4378, 0.6364], ["Tb", 0.3411, 0.5196, 0.6934], ["O", 0.1857, 0.3426, 0.9677], ["O", 0.9897, 0.8529, 0.7194]]}, "structure_after_r2scan": {"lattice_angstrom": [[9.228, 5.328, 0.0], [-9.228, 5.328, 0.0], [0.0, 0.0, 48.369]], "sites_fractional": [["Si", 0.9987, 0.4989, 0.5679], ["Si", 0.1673, 0.8325, 0.5657], ["Si", 0.0051, 0.9997, 0.566], ["Si", 0.1685, 0.3312, 0.5678], ["Si", 0.3283, 0.6655, 0.5678], ["Si", 0.33, 0.1612, 0.5662], ["Si", 0.5026, 0.5097, 0.5661], ["Si", 0.6688, 0.8358, 0.5665], ["Si", 0.5023, 0.0034, 0.5656], ["Si", 0.6639, 0.3365, 0.5676], ["Si", 0.8334, 0.6684, 0.5679], ["Si", 0.8322, 0.1669, 0.5648], ["C", 0.1643, 0.6648, 0.5538], ["C", 0.3336, 0.9987, 0.553], ["C", 0.168, 0.1669, 0.5533], ["C", 0.3321, 0.5014, 0.5541], ["C", 0.4992, 0.8329, 0.5545], ["C", 0.497, 0.3355, 0.5548], ["C", 0.6697, 0.6707, 0.5535], ["C", 0.8356, 0.0004, 0.5535], ["C", 0.6669, 0.1708, 0.553], ["C", 0.8327, 0.5005, 0.5548], ["C", 0.0007, 0.8321, 0.5535], ["C", 0.002, 0.3343, 0.5544], ["Si", 0.166, 0.6658, 0.5148], ["Si", 0.3331, 0.9996, 0.5142], ["Si", 0.167, 0.1669, 0.5145], ["Si", 0.3327, 0.5001, 0.5149], ["Si", 0.4995, 0.8327, 0.5149], ["Si", 0.4992, 0.3337, 0.515], ["Si", 0.6675, 0.6675, 0.5146], ["Si", 0.8337, 0.9996, 0.5145], ["Si", 0.6667, 0.1679, 0.5144], ["Si", 0.8334, 0.5, 0.5152], ["Si", 0.9998, 0.8327, 0.5146], ["Si", 0.0009, 0.334, 0.5149], ["C", 0.1667, 0.5, 0.5016], ["C", 0.3333, 0.8333, 0.5016], ["C", 0.1667, 1.0, 0.5016], ["C", 0.3333, 0.3333, 0.5016], ["C", 0.5, 0.6667, 0.5016], ["C", 0.5, 0.1667, 0.5016], ["C", 0.6667, 0.5, 0.5016], ["C", 0.8333, 0.8333, 0.5016], ["C", 0.6667, 1.0, 0.5016], ["C", 0.8333, 0.3333, 0.5016], ["C", 0.0, 0.6667, 0.5016], ["C", 0.0, 0.1667, 0.5016], ["Si", 0.1667, 0.5, 0.4625], ["Si", 0.3333, 0.8333, 0.4625], ["Si", 0.1667, 1.0, 0.4625], ["Si", 0.3333, 0.3333, 0.4625], ["Si", 0.5, 0.6667, 0.4625], ["Si", 0.5, 0.1667, 0.4625], ["Si", 0.6667, 0.5, 0.4625], ["Si", 0.8333, 0.8333, 0.4625], ["Si", 0.6667, 1.0, 0.4625], ["Si", 0.8333, 0.3333, 0.4625], ["Si", 0.0, 0.6667, 0.4625], ["Si", 0.0, 0.1667, 0.4625], ["C", 0.1667, 0.6667, 0.4494], ["C", 0.3333, 0.0, 0.4494], ["C", 0.1667, 0.1667, 0.4494], ["C", 0.3333, 0.5, 0.4494], ["C", 0.5, 0.8333, 0.4494], ["C", 0.5, 0.3333, 0.4494], ["C", 0.6667, 0.6667, 0.4494], ["C", 0.8333, 0.0, 0.4494], ["C", 0.6667, 0.1667, 0.4494], ["C", 0.8333, 0.5, 0.4494], ["C", 0.0, 0.8333, 0.4494], ["C", 0.0, 0.3333, 0.4494], ["Si", 0.1667, 0.6667, 0.4104], ["Si", 0.3333, 0.0, 0.4104], ["Si", 0.1667, 0.1667, 0.4104], ["Si", 0.3333, 0.5, 0.4104], ["Si", 0.5, 0.8333, 0.4104], ["Si", 0.5, 0.3333, 0.4104], ["Si", 0.6667, 0.6667, 0.4104], ["Si", 0.8333, 0.0, 0.4104], ["Si", 0.6667, 0.1667, 0.4104], ["Si", 0.8333, 0.5, 0.4104], ["Si", 0.0, 0.8333, 0.4104], ["Si", 0.0, 0.3333, 0.4104], ["C", 1.0, 0.5, 0.3975], ["C", 0.1667, 0.8333, 0.3975], ["C", 0.0, 0.0, 0.3975], ["C", 0.1667, 0.3333, 0.3975], ["C", 0.3333, 0.6667, 0.3975], ["C", 0.3333, 0.1667, 0.3975], ["C", 0.5, 0.5, 0.3975], ["C", 0.6667, 0.8333, 0.3975], ["C", 0.5, 1.0, 0.3975], ["C", 0.6667, 0.3333, 0.3975], ["C", 0.8333, 0.6667, 0.3975], ["C", 0.8333, 0.1667, 0.3975], ["Si", 1.0, 0.5, 0.3583], ["Si", 0.1667, 0.8333, 0.3583], ["Si", 0.0, 0.0, 0.3583], ["Si", 0.1667, 0.3333, 0.3583], ["Si", 0.3333, 0.6667, 0.3583], ["Si", 0.3333, 0.1667, 0.3583], ["Si", 0.5, 0.5, 0.3583], ["Si", 0.6667, 0.8333, 0.3583], ["Si", 0.5, 1.0, 0.3583], ["Si", 0.6667, 0.3333, 0.3583], ["Si", 0.8333, 0.6667, 0.3583], ["Si", 0.8333, 0.1667, 0.3583], ["C", 0.1667, 0.6667, 0.3453], ["C", 0.3333, 0.0, 0.3453], ["C", 0.1667, 0.1667, 0.3453], ["C", 0.3333, 0.5, 0.3453], ["C", 0.5, 0.8333, 0.3453], ["C", 0.5, 0.3333, 0.3453], ["C", 0.6667, 0.6667, 0.3453], ["C", 0.8333, 0.0, 0.3453], ["C", 0.6667, 0.1667, 0.3453], ["C", 0.8333, 0.5, 0.3453], ["C", 0.0, 0.8333, 0.3453], ["C", 0.0, 0.3333, 0.3453], ["H", 0.1667, 0.6667, 0.3232], ["H", 0.3333, 0.0, 0.3232], ["H", 0.1667, 0.1667, 0.3232], ["H", 0.3333, 0.5, 0.3232], ["H", 0.5, 0.8333, 0.3232], ["H", 0.5, 0.3333, 0.3232], ["H", 0.6667, 0.6667, 0.3232], ["H", 0.8333, 0.0, 0.3232], ["H", 0.6667, 0.1667, 0.3232], ["H", 0.8333, 0.5, 0.3232], ["H", 0.0, 0.8333, 0.3232], ["H", 0.0, 0.3333, 0.3232], ["Si", 0.0046, 0.4992, 0.9996], ["Si", 0.1671, 0.828, 0.0007], ["Si", 0.9962, 0.0051, 0.001], ["Si", 0.1709, 0.3355, 0.0008], ["Si", 0.3369, 0.6652, 0.9996], ["Si", 0.3275, 0.1604, 0.0004], ["Si", 0.4956, 0.4929, 0.9989], ["Si", 0.6639, 0.8381, 0.0012], ["Si", 0.4952, 0.9977, 0.9993], ["Si", 0.6676, 0.3329, 0.999], ["Si", 0.8366, 0.6678, 0.9993], ["Si", 0.8278, 0.1651, 0.9991], ["C", 0.1685, 0.6641, 0.0132], ["C", 0.3304, 0.9967, 0.0133], ["C", 0.1657, 0.1666, 0.0137], ["C", 0.3358, 0.5, 0.0134], ["C", 0.4979, 0.8338, 0.0136], ["C", 0.4983, 0.329, 0.0121], ["C", 0.6662, 0.6661, 0.0111], ["C", 0.8306, 0.0017, 0.0137], ["C", 0.6639, 0.1659, 0.0123], ["C", 0.8355, 0.5008, 0.0121], ["C", 0.0006, 0.8356, 0.0119], ["C", 0.9987, 0.3305, 0.0123], ["Si", 0.1673, 0.6661, 0.052], ["Si", 0.333, 0.9992, 0.0521], ["Si", 0.1666, 0.1667, 0.0523], ["Si", 0.334, 0.5001, 0.0521], ["Si", 0.4992, 0.8335, 0.0521], ["Si", 0.4995, 0.3322, 0.0516], ["Si", 0.6663, 0.6662, 0.0514], ["Si", 0.8328, 0.0009, 0.0523], ["Si", 0.6661, 0.1664, 0.0516], ["Si", 0.8338, 0.5001, 0.0516], ["Si", 0.0001, 0.8338, 0.0518], ["Si", 0.9994, 0.3326, 0.0517], ["C", 0.1667, 0.5, 0.065], ["C", 0.3333, 0.8333, 0.065], ["C", 0.1667, 1.0, 0.065], ["C", 0.3333, 0.3333, 0.065], ["C", 0.5, 0.6667, 0.065], ["C", 0.5, 0.1667, 0.065], ["C", 0.6667, 0.5, 0.065], ["C", 0.8333, 0.8333, 0.065], ["C", 0.6667, 1.0, 0.065], ["C", 0.8333, 0.3333, 0.065], ["C", 0.0, 0.6667, 0.065], ["C", 0.0, 0.1667, 0.065], ["Si", 0.1667, 0.5, 0.1041], ["Si", 0.3333, 0.8333, 0.1041], ["Si", 0.1667, 1.0, 0.1041], ["Si", 0.3333, 0.3333, 0.1041], ["Si", 0.5, 0.6667, 0.1041], ["Si", 0.5, 0.1667, 0.1041], ["Si", 0.6667, 0.5, 0.1041], ["Si", 0.8333, 0.8333, 0.1041], ["Si", 0.6667, 1.0, 0.1041], ["Si", 0.8333, 0.3333, 0.1041], ["Si", 0.0, 0.6667, 0.1041], ["Si", 0.0, 0.1667, 0.1041], ["C", 0.1667, 0.6667, 0.1172], ["C", 0.3333, 0.0, 0.1172], ["C", 0.1667, 0.1667, 0.1172], ["C", 0.3333, 0.5, 0.1172], ["C", 0.5, 0.8333, 0.1172], ["C", 0.5, 0.3333, 0.1172], ["C", 0.6667, 0.6667, 0.1172], ["C", 0.8333, 0.0, 0.1172], ["C", 0.6667, 0.1667, 0.1172], ["C", 0.8333, 0.5, 0.1172], ["C", 0.0, 0.8333, 0.1172], ["C", 0.0, 0.3333, 0.1172], ["Si", 0.1667, 0.6667, 0.1562], ["Si", 0.3333, 0.0, 0.1562], ["Si", 0.1667, 0.1667, 0.1562], ["Si", 0.3333, 0.5, 0.1562], ["Si", 0.5, 0.8333, 0.1562], ["Si", 0.5, 0.3333, 0.1562], ["Si", 0.6667, 0.6667, 0.1562], ["Si", 0.8333, 0.0, 0.1562], ["Si", 0.6667, 0.1667, 0.1562], ["Si", 0.8333, 0.5, 0.1562], ["Si", 0.0, 0.8333, 0.1562], ["Si", 0.0, 0.3333, 0.1562], ["C", 1.0, 0.5, 0.1691], ["C", 0.1667, 0.8333, 0.1691], ["C", 0.0, 0.0, 0.1691], ["C", 0.1667, 0.3333, 0.1691], ["C", 0.3333, 0.6667, 0.1691], ["C", 0.3333, 0.1667, 0.1691], ["C", 0.5, 0.5, 0.1691], ["C", 0.6667, 0.8333, 0.1691], ["C", 0.5, 1.0, 0.1691], ["C", 0.6667, 0.3333, 0.1691], ["C", 0.8333, 0.6667, 0.1691], ["C", 0.8333, 0.1667, 0.1691], ["Si", 1.0, 0.5, 0.2082], ["Si", 0.1667, 0.8333, 0.2082], ["Si", 0.0, 0.0, 0.2082], ["Si", 0.1667, 0.3333, 0.2082], ["Si", 0.3333, 0.6667, 0.2082], ["Si", 0.3333, 0.1667, 0.2082], ["Si", 0.5, 0.5, 0.2082], ["Si", 0.6667, 0.8333, 0.2082], ["Si", 0.5, 1.0, 0.2082], ["Si", 0.6667, 0.3333, 0.2082], ["Si", 0.8333, 0.6667, 0.2082], ["Si", 0.8333, 0.1667, 0.2082], ["C", 0.1667, 0.6667, 0.2213], ["C", 0.3333, 0.0, 0.2213], ["C", 0.1667, 0.1667, 0.2213], ["C", 0.3333, 0.5, 0.2213], ["C", 0.5, 0.8333, 0.2213], ["C", 0.5, 0.3333, 0.2213], ["C", 0.6667, 0.6667, 0.2213], ["C", 0.8333, 0.0, 0.2213], ["C", 0.6667, 0.1667, 0.2213], ["C", 0.8333, 0.5, 0.2213], ["C", 0.0, 0.8333, 0.2213], ["C", 0.0, 0.3333, 0.2213], ["H", 0.1667, 0.6667, 0.2434], ["H", 0.3333, 0.0, 0.2434], ["H", 0.1667, 0.1667, 0.2434], ["H", 0.3333, 0.5, 0.2434], ["H", 0.5, 0.8333, 0.2434], ["H", 0.5, 0.3333, 0.2434], ["H", 0.6667, 0.6667, 0.2434], ["H", 0.8333, 0.0, 0.2434], ["H", 0.6667, 0.1667, 0.2434], ["H", 0.8333, 0.5, 0.2434], ["H", 0.0, 0.8333, 0.2434], ["H", 0.0, 0.3333, 0.2434], ["O", 0.3085, 0.1413, 0.9666], ["O", 0.219, 0.9192, 0.905], ["Tb", 0.0509, 0.9674, 0.7554], ["Sr", 0.4538, 0.7084, 0.7547], ["Tb", 0.8649, 0.0099, 0.6238], ["Tb", 0.0046, 0.6846, 0.6275], ["O", 0.3502, 0.9668, 0.7092], ["O", 0.5593, 0.7099, 0.6744], ["Tb", 0.7486, 0.7238, 0.88], ["Sr", 0.7954, 0.564, 0.7461], ["Tb", 0.4926, 0.7021, 0.6286], ["O", 0.1037, 0.3528, 0.6903], ["O", 0.8429, 0.6713, 0.964], ["O", 0.6898, 0.1447, 0.7046], ["O", 0.5117, 0.5341, 0.6001], ["O", 0.5874, 0.101, 0.8397], ["O", 0.4981, 0.4834, 0.965], ["O", 0.3181, 0.6617, 0.602], ["O", 0.6048, 0.158, 0.9063], ["Tb", 0.5175, 0.8979, 0.6922], ["Tb", 0.9231, 0.8681, 0.8195], ["O", 0.6781, 0.8734, 0.7237], ["O", 0.58, 0.2924, 0.7459], ["Sr", 0.1689, 0.062, 0.6887], ["Sr", 0.0793, 0.2899, 0.8096], ["Tb", 0.4182, 0.3408, 0.6235], ["O", 0.0016, 0.5013, 0.6024], ["O", 0.3461, 0.6647, 0.9662], ["O", 0.0045, 0.4964, 0.8197], ["O", 0.819, 0.1587, 0.9645], ["O", 0.0001, 0.1226, 0.73], ["O", 0.7093, 0.5346, 0.6995], ["Tb", 0.1453, 0.0358, 0.8764], ["Tb", 0.2368, 0.7126, 0.9352], ["Tb", 0.6226, 0.9865, 0.9348], ["O", 0.1763, 0.3258, 0.6017], ["O", 0.3317, 0.4649, 0.648], ["O", 0.3236, 0.6885, 0.7057], ["Tb", 0.0714, 0.3916, 0.7346], ["Sr", 0.4844, 0.2827, 0.9345], ["O", 0.4854, 0.9937, 0.9657], ["O", 0.6633, 0.8524, 0.9675], ["O", 0.1626, 0.8155, 0.9665], ["O", 0.3777, 0.3039, 0.7071], ["O", 0.1092, 0.088, 0.8326], ["Tb", 0.3383, 0.9797, 0.6298], ["Tb", 0.8576, 0.4999, 0.9383], ["O", 0.1061, 0.1241, 0.9127], ["O", 0.9797, 0.7696, 0.785], ["Tb", 0.017, 0.2148, 0.942], ["O", 0.7258, 0.8477, 0.9113], ["O", 0.3775, 0.1755, 0.8669], ["O", 0.8871, 0.2183, 0.6476], ["Tb", 0.1392, 0.7267, 0.6975], ["Tb", 0.4283, 0.9874, 0.8796], ["O", 0.0614, 0.5773, 0.6615], ["Tb", 0.6754, 0.1836, 0.6273], ["O", 0.2843, 0.8718, 0.8407], ["O", 0.0156, 0.5026, 0.9657], ["O", 0.1519, 0.8696, 0.6596], ["Tb", 0.1346, 0.9735, 0.9433], ["Tb", 0.7664, 0.7698, 0.6952], ["Tb", 0.7942, 0.0587, 0.7555], ["O", 0.5832, 0.5672, 0.7669], ["Tb", 0.6579, 0.6795, 0.9452], ["O", 0.928, 0.2841, 0.7707], ["O", 0.1738, 0.8311, 0.5999], ["O", 0.0389, 0.5625, 0.9087], ["Tb", 0.5338, 0.5551, 0.8103], ["Tb", 0.4352, 0.0462, 0.7505], ["O", 0.7036, 0.7331, 0.8363], ["O", 0.6744, 0.8422, 0.6011], ["O", 0.317, 0.8412, 0.7756], ["O", 0.4315, 0.8302, 0.9085], ["Tb", 0.5777, 0.2962, 0.6973], ["O", 0.5772, 0.369, 0.8218], ["O", 0.9906, 0.0222, 0.9669], ["O", 0.9653, 0.8118, 0.8637], ["O", 0.6045, 0.0404, 0.7778], ["O", 0.3249, 0.1446, 0.6004], ["O", 0.4857, 0.2112, 0.6533], ["O", 0.2892, 0.4645, 0.7427], ["Tb", 0.4608, 0.8951, 0.8133], ["O", 0.8974, 0.9663, 0.6692], ["O", 0.0421, 0.5815, 0.7423], ["O", 0.6783, 0.3421, 0.965], ["Sr", 0.7352, 0.2842, 0.8014], ["O", 0.6489, 0.3345, 0.6017], ["Tb", 0.3488, 0.1772, 0.8203], ["Tb", 0.8905, 0.1506, 0.6889], ["Sr", 0.6431, 0.3229, 0.8678], ["O", 0.6922, 0.5345, 0.9077], ["O", 0.903, 0.9921, 0.7847], ["Tb", 0.1051, 0.6601, 0.7855], ["O", 0.0155, 0.9991, 0.5996], ["O", 0.8221, 0.1585, 0.5985], ["O", 0.2822, 0.1057, 0.7695], ["O", 0.5089, 0.0178, 0.5991], ["O", 0.8361, 0.6721, 0.6016], ["O", 0.3226, 0.3488, 0.8013], ["O", 0.4244, 0.6809, 0.8054], ["Sr", 0.0856, 0.6614, 0.8626], ["Tb", 0.401, 0.3455, 0.7545], ["O", 0.5191, 0.937, 0.6487], ["Tb", 0.1002, 0.4209, 0.6354], ["Tb", 0.352, 0.4983, 0.6921], ["O", 0.1826, 0.3391, 0.9673], ["O", 0.9898, 0.8272, 0.7186]]}, "definitions": "The barrier for holes is the channel's valence edge less the insulator's, and that for electrons is the insulator's conduction edge less the channel's. By our own rule, the glass's valence edge passes over one filled level for every 20 anions, which in oxides usually puts it 0.2 to 0.7 eV under the highest, and with nitrogen can put it further. Its conduction edge passes over up to as many empty levels that are spread over fewer than ten atoms.", "run_times": ["r²SCAN and HSE06 on the channel's crystal in our DFT code (8 atoms): 8 s on 16 vCPUs (Intel Xeon).", "melt, quench and vibrations of the glass with PET-MAD, 6 runs (96 atoms): 1,608 to 1,834 s each on 4 vCPUs (AMD EPYC).", "r²SCAN relaxation of the glass in our DFT code, 6 runs (96 atoms): 208 to 1,047 s each on 16 vCPUs (Intel Xeon).", "levels of the glass in our DFT code, once with HSE06 and twice with dielectric-dependent PBE0, 6 runs (96 atoms): 260 to 609 s each on 16 vCPUs (Intel Xeon).", "melt and quench of the insulator on the channel with PET-MAD, 10 runs (276 atoms): 628 to 2,220 s each on 16 vCPUs (AMD EPYC, Intel Xeon).", "r²SCAN relaxation of the stack in our DFT code, 10 runs (372 atoms): 329 to 568 s each on 16 vCPUs (Intel Xeon)."]}